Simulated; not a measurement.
{"formula": "YCu2Sn2", "space_group": "C2/m", "property": "Mössbauer parameters", "of": {"nucleus": "119Sn"}, "method": {"name": "r²SCAN", "program": "dft", "known_error": "In our tests its isomer shifts missed 27 measured ones by 0.12 mm/s on average, and its splittings were typically a quarter off, and too large for tin(II)."}, "notes": ["The parameters are for atoms at rest. Velocities are for the γ ray of 23.87 keV. The splitting has the sign of eQVzz, for the excited level's tabulated quadrupole moment Q of −132 mb (Stone, IAEA, INDC(NDS)-0833, 2021).", "The isomer shift is against CaSnO₃ or SnO₂, from the density at the nucleus by a straight line that is fitted to the measured shifts of 27 sites. How well it ranks similar crystals hasn't been tested.", "Spin–orbit coupling is left out, which can move the gradients at and beside Sn. In our tests it moved some heavy elements' by next to nothing, and Bi's in Bi₂Se₃ by over half.", "Where the asymmetry is near 1, the signs and Vzz's axis say little.", "The remaining notes are on the crystal's structure and ground state.", "r²SCAN puts grey tin, the reference for Sn, about 0.1 eV per atom too far below white tin, the metal (against the real difference in Mehl et al., arXiv:2010.07168). So a metal's formation energy can be about 0.1 eV too high for each Sn atom, as our fit to measured intermetallics also finds, with a wide scatter. That changes its energy above the hull only where elemental Sn is a competing phase."], "structure": {"cell": {"a": 11.032, "b": 4.177, "c": 4.663, "beta": 109.27}, "sites": [["Y", "2a", 0, 0, 0], ["Cu", "4i", 0.2598, 0, 0.8576], ["Sn", "4i", 0.3636, 0, 0.4368]], "relaxed_in": "r²SCAN", "starting_structure": "a calculated one from the Alexandria database"}, "values": {"sites": {"Sn": {"isomer_shift_mm_per_s": 1.76, "quadrupole_splitting_mm_per_s": -1.41, "Vzz_1e21_V_per_m2": 15.3, "asymmetry": 0.84, "Vzz_axis": "along a"}}}, "ground_state": {"method": "r²SCAN", "program": "dft", "energy_above_hull_meV_per_atom": 26, "magnetic_order": "none"}, "notes_on_the_results": {"notes": ["By Löwdin's projections, Sn's valence shell holds 1.43 s and 3.19 p electrons, of which the p orbital along the axis of Vzz holds 0.89 electrons, and the two across it 1.15 each on average. These counts move charge from anions to cations, so they compare only between sites with like neighbours, and to about 0.03 electron. In our tests such counts followed large changes of a gradient, but not always those of about 10%. In a few test crystals an s electron was worth about +3.6 mm/s of shift, and a p electron −0.4."]}, "run_times": {"this_property": ["r²SCAN single point with electric field gradients, 2 runs (5 atoms): 13 s (1,944 k-points) and 20 s (4,320 k-points) on 16 vCPUs (AMD EPYC).", "r²SCAN single point (5 atoms, 864 k-points): 50 s on 4 vCPUs (Intel Xeon).", "Together these used 12 vCPU-minutes."]}}